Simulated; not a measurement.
{"formula": "Zr3Ge", "space_group": "P4_2/n", "property": "plasma frequency and Fermi velocity", "method": {"name": "r²SCAN", "program": "The DFT code and BoltzTraP2 26.3.1", "known_error": "In our tests on 28 metals, its plasma frequencies missed the measured ones by 13% in the median and were mostly too high, most of all in the magnets Fe and FeSn, at 1.7 and 2.6 times the measured."}, "notes": ["BoltzTraP2 interpolated the bands from 888 irreducible k-points. The sums over the Fermi surface are at 300 K, without spin–orbit coupling. The plasma frequency is Drude's, unscreened. All electrons are taken to have one mean free path λ, which isn't calculated. Correlations that make electrons heavier are left out."], "structure": {"origin_choice": 2, "cell": {"a": 11.108, "c": 5.475}, "sites": [["Zr", "8g", 0.0342, 0.5701, 0.2425], ["Zr", "8g", 0.1106, 0.2229, 0.0287], ["Zr", "8g", 0.1434, 0.6682, 0.7174], ["Ge", "8g", 0.0454, 0.2083, 0.5371]], "relaxed_in": "r²SCAN", "starting_structure": "a calculated one from the Materials Project"}, "values": {"plasma_frequency_eV": 1.5, "rms_fermi_velocity_1e5_m_per_s": 1.34, "resistivity_times_mean_free_path_1e-16_ohm_m2": 32.2, "lowest_plasma_frequency_eV": 1.35, "highest_plasma_frequency_eV": 1.76, "resistivity_times_mean_free_path_along_best_axis_1e-16_ohm_m2": 24.0, "resistivity_times_mean_free_path_along_worst_axis_1e-16_ohm_m2": 39.0}, "ground_state": {"method": "r²SCAN", "program": "dft", "energy_above_hull_meV_per_atom": 8, "magnetic_order": "none"}, "notes_on_the_results": {"notes": ["The plasma frequency is 1.35 eV in the ab plane and 1.76 along c, with a root mean square of 1.50.", "The resistivity times λ is 39.0 × 10⁻¹⁶ Ω m² in the ab plane and 24.0 along c, with a harmonic mean of 32.2."]}, "run_times": {"this_property": ["r²SCAN single point with band energies, 7 runs (32 atoms, 72 k-points): from 21 s (bands at 21 k-points) to 2.0 min (bands at 324 k-points) on 16 vCPUs (AMD EPYC), summing to 8.9 min.", "r²SCAN single point with band energies, 3 runs (32 atoms, 72 k-points): from 6 s (bands at 320 k-points) to 6 s (bands at 444 k-points) on one H100 GPU, summing to 18 s.", "BoltzTraP2, band interpolation and Boltzmann transport, 5 runs (32 atoms, 18 bands): from 3 s (21 irreducible k-points) to 10 s (888 irreducible k-points) on 4 vCPUs (Intel Xeon), summing to 25 s.", "Together these used 2.4 vCPU-hours and 18 s of an H100."]}}